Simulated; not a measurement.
{"series": "CHC(CF3)O* → CC(CF3)O* + H*, on the clean faces of conductors", "what_changes": "the face", "about": "These values are gathered from the members' own records, and the series may have further members that aren't given here. A pair of members is compared in the methods that have both. The methods disagree on it if two put it in opposite orders, each by more than any stated margin, and it's otherwise too close to tell if one is within that margin. Signs are counted likewise. A percentage is null where the mean size is within the margin. Agreement between methods doesn't show that they're right.", "quantities": [{"quantity": "the reaction's energy, in eV", "methods_and_checks": ["Plane-wave PAW DFT. rev-vdW-DF2 made the structures and vibrations, from starts that learned potentials proposed, and r²SCAN+rVV10, optB88-vdW and RPBE are single points on those structures. optB88-vdW is close kin to rev-vdW-DF2, so their agreement shows little, and RPBE has no dispersion, so it binds large fragments too weakly. A star marks what is adsorbed. Each fragment is alone in its cell on a clean face, where a film that grows is crowded and rough. Energies are electronic, with no zero-point energy unless they say so. Against 9 binding energies of H, O and small molecules on Ru, Rh and Ir, derived from measurements, the mean absolute error was 0.33 eV (29% of the mean size) in rev-vdW-DF2, 0.49 (43%) in r²SCAN+rVV10, 0.33 (29%) in optB88-vdW and 0.29 (25%) in RPBE. In rev-vdW-DF2, all of them were too strong. RPBE's error is mostly that of NH₃ and two alkanes, which it binds too weakly or not at all. In rev-vdW-DF2, 7 differences between them of over 0.2 eV (0.61 on average) were 25% off, and 100% had the right sign. So rev-vdW-DF2 missed our pass mark (0.2 eV and 25%, with differences under 50% off and 85% right in sign). Trends between faces are barely tested. No measured case had a halogen, a precursor or a large ligand, or was on Mo or a compound."], "members": [{"member": "Ir(100)", "rev-vdW-DF2": 0.24, "r²SCAN+rVV10": 0.26, "optB88-vdW": 0.31, "RPBE": 0.17}, {"member": "Ir(111)", "rev-vdW-DF2": 0.11, "r²SCAN+rVV10": -0.02, "optB88-vdW": 0.19, "RPBE": 0.34}, {"member": "Rh(100)", "rev-vdW-DF2": 0.24, "r²SCAN+rVV10": 0.24, "optB88-vdW": 0.33, "RPBE": 0.16}, {"member": "Rh(111)", "rev-vdW-DF2": -0.05, "r²SCAN+rVV10": -0.11, "optB88-vdW": 0.02, "RPBE": -0.01}, {"member": "Rh(211)", "rev-vdW-DF2": -0.62, "r²SCAN+rVV10": -0.77, "optB88-vdW": -0.54, "RPBE": -0.38}, {"member": "Ru(0001)", "rev-vdW-DF2": -0.16, "r²SCAN+rVV10": -0.21, "optB88-vdW": -0.11, "RPBE": -0.13}], "agreement": {"margin": 0.05, "all methods but RPBE": {"on_each_member's_sign": {"agree": 4, "disagree": 0, "too_close_to_tell": 2}, "on_each_pair's_order": {"agree": 14, "disagree": 0, "too_close_to_tell": 1}}, "all methods": {"on_each_member's_sign": {"agree": 4, "disagree": 0, "too_close_to_tell": 2}, "on_each_pair's_order": {"agree": 12, "disagree": 2, "too_close_to_tell": 1}}, "r²SCAN+rVV10 against rev-vdW-DF2": {"on_each_member's_sign": {"agree": 4, "disagree": 0, "too_close_to_tell": 2}, "on_each_pair's_order": {"agree": 14, "disagree": 0, "too_close_to_tell": 1}, "mean_difference": -0.0617, "mean_absolute_difference_as_percent_of_the_mean_size": 28.9, "mean_absolute_difference_in_changes_between_members_as_percent_of_their_mean_size": 22.1}, "optB88-vdW against rev-vdW-DF2": {"on_each_member's_sign": {"agree": 5, "disagree": 0, "too_close_to_tell": 1}, "on_each_pair's_order": {"agree": 14, "disagree": 0, "too_close_to_tell": 1}, "mean_difference": 0.0733, "mean_absolute_difference_as_percent_of_the_mean_size": 31.0, "mean_absolute_difference_in_changes_between_members_as_percent_of_their_mean_size": 4.2}, "RPBE against rev-vdW-DF2": {"on_each_member's_sign": {"agree": 5, "disagree": 0, "too_close_to_tell": 1}, "on_each_pair's_order": {"agree": 12, "disagree": 2, "too_close_to_tell": 1}, "mean_difference": 0.065, "mean_absolute_difference_as_percent_of_the_mean_size": 48.6, "mean_absolute_difference_in_changes_between_members_as_percent_of_their_mean_size": 44.3}}}, {"quantity": "the barrier, as the rise from the reactants to the highest of them, the top and the products, in eV", "methods_and_checks": ["Plane-wave PAW DFT. rev-vdW-DF2 made the structures and vibrations, from starts that learned potentials proposed, and r²SCAN+rVV10, optB88-vdW and RPBE are single points on those structures. optB88-vdW is close kin to rev-vdW-DF2, so their agreement shows little, and RPBE has no dispersion, so it binds large fragments too weakly. A star marks what is adsorbed. Each fragment is alone in its cell on a clean face, where a film that grows is crowded and rough. Energies are electronic, with no zero-point energy unless they say so. Against 15 barriers of small molecules on Ru, Rh, Ir and NiAl, derived from measurements (three are those of functionals that match molecular beams, one of them RPBE), the mean absolute error was 0.41 eV (46% of the mean size) in rev-vdW-DF2, 0.50 (55%) in r²SCAN+rVV10, 0.35 (39%) in optB88-vdW and 0.16 (18%) in RPBE. On average rev-vdW-DF2 put the 7 from the gas 0.56 eV (77%) too low, the 5 splittings on the surface 0.29 eV (31%) too low and the 3 recombinations 0.28 eV (22%) too high. In rev-vdW-DF2, 29 differences between them of over 0.2 eV (0.87 on average) were 58% off, and 86% had the right sign. So rev-vdW-DF2 missed our pass mark (0.2 eV and 25%, with differences under 50% off and 85% right in sign). RPBE met it. Trends between faces are barely tested. No measured case had a halogen, a precursor or a large ligand, or was on Mo or a silicide."], "members": [{"member": "Ir(100)", "rev-vdW-DF2": 0.95, "r²SCAN+rVV10": 1.03, "optB88-vdW": 1.02, "RPBE": 0.88}, {"member": "Ir(111)", "rev-vdW-DF2": 0.6, "r²SCAN+rVV10": 0.49, "optB88-vdW": 0.71, "RPBE": 0.85}, {"member": "Rh(100)", "rev-vdW-DF2": 0.87, "r²SCAN+rVV10": 0.91, "optB88-vdW": 0.95, "RPBE": 0.81}, {"member": "Rh(111)", "rev-vdW-DF2": 0.52, "r²SCAN+rVV10": 0.52, "optB88-vdW": 0.59, "RPBE": 0.57}, {"member": "Rh(211)", "rev-vdW-DF2": 0.09, "r²SCAN+rVV10": 0.0, "optB88-vdW": 0.19, "RPBE": 0.36}, {"member": "Ru(0001)", "rev-vdW-DF2": 0.46, "r²SCAN+rVV10": 0.46, "optB88-vdW": 0.51, "RPBE": 0.5}], "agreement": {"margin": 0.05, "all methods but RPBE": {"on_each_member's_sign": {"agree": 5, "disagree": 0, "too_close_to_tell": 1}, "on_each_pair's_order": {"agree": 13, "disagree": 0, "too_close_to_tell": 2}}, "all methods": {"on_each_member's_sign": {"agree": 5, "disagree": 0, "too_close_to_tell": 1}, "on_each_pair's_order": {"agree": 11, "disagree": 0, "too_close_to_tell": 4}}, "r²SCAN+rVV10 against rev-vdW-DF2": {"on_each_member's_sign": {"agree": 5, "disagree": 0, "too_close_to_tell": 1}, "on_each_pair's_order": {"agree": 13, "disagree": 0, "too_close_to_tell": 2}, "mean_difference": -0.0133, "mean_absolute_difference_as_percent_of_the_mean_size": 9.2, "mean_absolute_difference_in_changes_between_members_as_percent_of_their_mean_size": 23.9}, "optB88-vdW against rev-vdW-DF2": {"on_each_member's_sign": {"agree": 6, "disagree": 0}, "on_each_pair's_order": {"agree": 15, "disagree": 0}, "mean_difference": 0.08, "mean_absolute_difference_as_percent_of_the_mean_size": 13.8, "mean_absolute_difference_in_changes_between_members_as_percent_of_their_mean_size": 7.1}, "RPBE against rev-vdW-DF2": {"on_each_member's_sign": {"agree": 6, "disagree": 0}, "on_each_pair's_order": {"agree": 13, "disagree": 0, "too_close_to_tell": 2}, "mean_difference": 0.08, "mean_absolute_difference_as_percent_of_the_mean_size": 21.2, "mean_absolute_difference_in_changes_between_members_as_percent_of_their_mean_size": 47.1}}}]}